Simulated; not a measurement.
{"formula": "Pd5Sb", "space_group": "C2/m", "property": "plasma frequency and Fermi velocity", "method": {"name": "r²SCAN", "program": "The DFT code and BoltzTraP2 26.3.1", "known_error": "In our tests on 28 metals, its plasma frequencies missed the measured ones by 13% in the median and were mostly too high, most of all in the magnets Fe and FeSn, at 1.7 and 2.6 times the measured."}, "notes": ["BoltzTraP2 interpolated the bands from 1690 irreducible k-points. The sums over the Fermi surface are at 300 K, without spin–orbit coupling. The plasma frequency is Drude's, unscreened. All electrons are taken to have one mean free path λ, which isn't calculated. Correlations that make electrons heavier are left out."], "caution": "The crystal's structure or ground state is in some doubt; see the notes after the results.", "values": {"plasma_frequency_eV": 4.81, "rms_fermi_velocity_1e5_m_per_s": 5.33, "resistivity_times_mean_free_path_1e-16_ohm_m2": 11.9, "lowest_plasma_frequency_eV": 4.38, "highest_plasma_frequency_eV": 5.28, "resistivity_times_mean_free_path_along_best_axis_1e-16_ohm_m2": 10.1, "resistivity_times_mean_free_path_along_worst_axis_1e-16_ohm_m2": 14.5}, "structure": {"cell": {"a": 8.695, "b": 4.061, "c": 5.588, "beta": 107.38}, "sites": [["Pd", "2a", 0, 0, 0], ["Pd", "4i", 0.3328, 0, 0.6681], ["Pd", "4i", 0.334, 0, 0.1657], ["Sb", "2c", 0, 0, 0.5]], "relaxed_in": "r²SCAN", "starting_structure": "a calculated one from the Alexandria database"}, "ground_state": {"method": "r²SCAN", "program": "dft", "energy_above_hull_meV_per_atom": 11, "magnetic_order": "none"}, "notes_on_the_results": {"notes": ["The plasma frequency is 5.28 eV at 18° from a, 4.73 along b and 4.38 at 18° from the normal to the ab plane, with a root mean square of 4.81. On their own k-mesh, these sums have 0.49 states per eV and atom at the Fermi level.", "The resistivity times λ is 10.1 × 10⁻¹⁶ Ω m² along [10−1], 12.0 along b and 14.5 at 25° from [101], with a harmonic mean of 11.9.", "The remaining notes are on the crystal's structure and ground state.", "The crystal lies 11 meV per atom above another structure of this formula, one built by analogy with a form of Pd₅As, in space group C2/m too but with its atoms arranged differently."]}, "run_times": {"this_property": ["r²SCAN single point with band energies, 6 runs (6 atoms, 480 k-points): from 10 s (bands at 320 k-points) to 18 s (bands at 845 k-points) on 16 vCPUs (AMD EPYC), summing to 75 s.", "BoltzTraP2, band interpolation and Boltzmann transport, 3 runs (6 atoms): from 9 s (5 bands, 262 irreducible k-points) to 16 s (6 bands, 1,690 irreducible k-points) on 4 vCPUs (AMD EPYC), summing to 34 s.", "Together these used 22 vCPU-minutes."]}}